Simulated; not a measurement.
{"formula": "MgZr3Zn4", "space_group": "I4/mmm", "property": "plasma frequency and Fermi velocity", "method": {"name": "r²SCAN", "program": "The DFT code and BoltzTraP2 26.3.1", "known_error": "In our tests on 28 metals, its plasma frequencies missed the measured ones by 13% in the median and were mostly too high, most of all in the magnets Fe and FeSn, at 1.7 and 2.6 times the measured."}, "notes": ["BoltzTraP2 interpolated the bands from 851 irreducible k-points. The sums over the Fermi surface are at 300 K, without spin–orbit coupling. The plasma frequency is Drude's, unscreened. All electrons are taken to have one mean free path λ, which isn't calculated. Correlations that make electrons heavier are left out."], "structure": {"cell": {"a": 4.588, "c": 13.595}, "sites": [["Mg", "2a", 0, 0, 0], ["Zr", "2b", 0, 0, 0.5], ["Zr", "4e", 0, 0, 0.2454], ["Zn", "8g", 0, 0.5, 0.1205]], "relaxed_in": "r²SCAN", "starting_structure": "a calculated one from the Alexandria database"}, "values": {"plasma_frequency_eV": 2.8, "rms_fermi_velocity_1e5_m_per_s": 3.89, "resistivity_times_mean_free_path_1e-16_ohm_m2": 26.5, "lowest_plasma_frequency_eV": 2.42, "highest_plasma_frequency_eV": 2.97, "resistivity_times_mean_free_path_along_best_axis_1e-16_ohm_m2": 23.1, "resistivity_times_mean_free_path_along_worst_axis_1e-16_ohm_m2": 37.3}, "ground_state": {"method": "r²SCAN", "program": "dft", "energy_above_hull_meV_per_atom": 12, "magnetic_order": "none"}, "notes_on_the_results": {"notes": ["The plasma frequency is 2.97 eV in the ab plane and 2.42 along c, with a root mean square of 2.80. On their own k-mesh, these sums have 0.35 states per eV and atom at the Fermi level.", "The resistivity times λ is 23.1 × 10⁻¹⁶ Ω m² in the ab plane and 37.3 along c, with a harmonic mean of 26.5."]}, "run_times": {"this_property": ["r²SCAN single point with band energies, 2 runs (8 atoms, 288 k-points): 13 s (bands at 60 k-points) and 22 s (bands at 153 k-points) on 4 vCPUs (AMD EPYC).", "r²SCAN single point with band energies, 5 runs (8 atoms, 288 k-points): from 9 s (bands at 320 k-points) to 22 s (bands at 851 k-points) on 16 vCPUs, summing to 70 s.", "BoltzTraP2, band interpolation and Boltzmann transport, 4 runs (8 atoms, 4 bands): from 2 s (60 irreducible k-points) to 8 s (851 irreducible k-points) on 4 vCPUs (AMD EPYC), summing to 18 s.", "Together these used 22 vCPU-minutes."]}}